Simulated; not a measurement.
{"formula": "Sr2Ru2BP2", "space_group": "C2/m", "property": "orbital make-up of the electronic states", "method": {"name": "r²SCAN, with Löwdin's projections of the states", "program": "our DFT code", "known_error": "In our tests on 61 crystals, our DFT code and VASP agreed within 0.05 eV on a centre and 1 point on a share nine times in ten, but another choice of orbitals often changes a share by 10 to 60% of itself, and typically moves a centre by 0.1 eV, or by 0.3 for an early metal's d and 0.7 for a metal's p."}, "notes": ["Our DFT code projects the states on free atoms' orbitals, made orthogonal by Löwdin's method, and our own script averages over energy, so counts and shares are approximate.", "A shell's centre is the mean energy of the middle 80% of its filled states, over all its element's atoms, and its marks are the means around their 10% and 90% points. Its count includes its share of the bonds, so a formally empty shell has one too.", "Energies are from the Fermi level, and states are counted down to −12 eV, or −17 for B 2p and P 3p. A shell may have gaps between its marks, so its centre is a mean and needn't be a level. Weight in a distant band can pull a mark far out, and the centre too.", "Densities of states are of both spins, and are converged to about 5%, except beside narrow peaks and in dips. Those at the Fermi level are averaged over about 0.1 eV, so beside a steep edge they take in its tail.", "The rest of the states lies in shells that aren't named, such as most elements' outer s, or in no orbital, as between the atoms. Most metals' empty p shells aren't projected on, so their neighbours' counts and shares take in part of that weight.", "The empty d shell of Sr is projected on for the shares, and not for the counts.", "The d shell of Sr is wide enough to take in part of the neighbours' states, so its weight at the Fermi level can be too high."], "values": {"filled_shells": {"Ru 4d": {"electrons_per_atom": 7.5, "centre_eV": -3.21, "lower_mark_eV": -5.7, "upper_mark_eV": -1.1}, "B 2p": {"electrons_per_atom": 2.4, "centre_eV": -2.92, "lower_mark_eV": -4.6, "upper_mark_eV": -1.2}, "P 3p": {"electrons_per_atom": 3.9, "centre_eV": -3.93, "lower_mark_eV": -5.4, "upper_mark_eV": -1.3}}, "states_at_the_fermi_level_per_eV_per_atom": 0.33, "mean_states_per_eV_per_atom_in_ranges_from_the_fermi_level": {"−1.5 to 0 eV": 0.42, "−0.3 to 0 eV": 0.33, "0 to 0.3 eV": 0.32, "0 to 1.5 eV": 0.42}, "shares_at_the_fermi_level_percent": {"Ru 4d": 42, "P 3p": 22, "Sr 4d": 20, "B 2p": 7, "the rest": 10}, "states_at_the_fermi_level_per_eV_per_atom_of_its_element": {"Sr 4d": 0.23, "Ru 4d": 0.48, "B 2p": 0.16, "P 3p": 0.25}}, "structure": {"cell": {"a": 11.311, "b": 4.073, "c": 7.237, "beta": 124.82}, "sites": [["Sr", "4i", 0.437, 0, 0.6771], ["Ru", "4i", 0.1949, 0, 0.0756], ["B", "2a", 0, 0, 0], ["P", "4i", 0.1967, 0, 0.7542]], "relaxed_in": "r²SCAN", "starting_structure": "a calculated one from the Alexandria database"}, "ground_state": {"method": "r²SCAN", "program": "our DFT code", "energy_above_hull_meV_per_atom": 52, "magnetic_order": "none"}, "notes_on_the_results": {"notes": ["Within 1.5 eV of the Fermi level the density of states, per eV and atom and averaged over about 0.1 eV, is highest (0.65) at the lower end of that range. Within 1.5 eV of the Fermi level it is lowest (0.28) at −0.40 eV."]}, "run_times": {"this_property": ["Our DFT code, r²SCAN single point with density of states, 2 runs (7 atoms, 10×10×10 k-mesh, 19×19×19 k-mesh for the density of states): 57 to 61 s each on 16 vCPUs (AMD EPYC).", "Of these, the runs added for the analysis of the shells (methods run: r²SCAN) used 15 vCPU-minutes.", "Of these, the runs added for the analysis of the Fermi level (methods run: r²SCAN) used 16 vCPU-minutes.", "A calculation may also rest on runs that weren't added for it."]}}